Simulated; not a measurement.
{"formula": "KNaLaNbO5", "space_group": "P4/nmm", "property": "refractive index and optical absorption", "method": {"name": "r²SCAN by independent particles, moved to HSE06's gap, without excitons, local fields, phonons or spin–orbit coupling", "program": "dft", "known_error": "In our tests on 54 crystals with direct gaps over 1.2 eV, it missed the refractive index measured below the gap by 3% on average, while Abbe numbers were about a quarter too high, and absorption near the edge was often only half the measured."}, "notes": ["r²SCAN misplaces the f levels of La, so the transitions from or to them are unreliable.", "The onsets share the error of HSE06's gap. In our tests on 35 oxides of early transition metals to which it gave over 4 eV, HSE06's gap was always wider than the measured one, mostly an edge of absorption, by 1.0 eV on average.", "The remaining notes are on the crystal's structure and ground state.", "In a wide-gap oxide of Ti, V, Nb, Ta, Mo or W, the gap in r²SCAN is typically 0 to 15% below the measured edge of absorption, by our tests."], "structure": {"origin_choice": 2, "cell": {"a": 5.796, "c": 8.271}, "sites": [["K", "2a", 0.75, 0.25, 0], ["Na", "2c", 0.25, 0.25, 0.2413], ["La", "2b", 0.75, 0.25, 0.5], ["Nb", "2c", 0.25, 0.25, 0.747], ["O", "2c", 0.25, 0.25, 0.9686], ["O", "8j", 0.0216, 0.0216, 0.6762]], "relaxed_in": "r²SCAN", "starting_structure": "a measured one from the Crystallography Open Database"}, "values": {"refractive_index_at_long_wavelengths": 1.87, "electronic_permittivity": 3.51, "refractive_index_at_589_nm": 1.91, "refractive_index_at_589_nm_by_polarisation": {"across c": 1.91, "along c": 1.9}, "birefringence_at_long_wavelengths": 0.011, "birefringence_at_589_nm": 0.015, "abbe_number": 37, "onset_of_direct_absorption_at_1_per_μm_eV": 5.65, "onset_above_band_gap_eV": 0.58, "onset_of_direct_absorption_at_10_per_μm_eV": 5.75, "direct_absorption_at_589_nm_per_μm": 0, "efficiency_of_an_ideal_solar_cell_0.5_μm_thick_by_direct_absorption_percent": 0.0}, "ground_state": {"method": "r²SCAN", "program": "dft", "energy_above_hull_meV_per_atom": 0, "magnetic_order": "none"}, "notes_on_the_results": {"notes": ["Every transition is moved up by 1.00 eV, which makes the least direct gap 5.12 eV, as in HSE06. The band gap in HSE06 is 5.07 eV, and without phonons nothing is absorbed between the two.", "The transition across r²SCAN's least direct gap, at Z, is forbidden or nearly so: its Kane energy 2|p|²/m is under 0.01 eV. The first transition at that point whose mean Kane energy is 1 eV or more lies 0.93 eV higher.", "Direct absorption that is under 1 per μm, but can still matter in a thick piece, begins at the least direct gap of 5.12 eV.", "Some polarisation reaches 1 per μm at 5.63 eV, and at 5.83 eV all of them do, a spread of 0.20 eV. By axis, it is first reached at 5.63 eV across c and 5.83 eV along c.", "Up to 12 eV, the mean ε₂, smoothed, has peaks of 2.7 at 6.1 eV, 4.6 at 7.7 eV and 6.1 at 9.0 eV."]}, "run_times": {"this_property": ["HSE06 single point (18 atoms, 32 k-points): 11 s on 16 vCPUs (AMD EPYC).", "r²SCAN single point with independent-particle optics, 2 runs (18 atoms, 64 k-points): 17 s (1 k-point for the optics, 67 empty bands) and 6.8 min (92 empty bands) on 4 vCPUs (AMD EPYC).", "Together these used 31 vCPU-minutes."]}}